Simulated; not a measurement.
{"formula": "Ag2PbGeS4", "space_group": "Ama2", "property": "infrared spectrum", "method": {"name": "r²SCAN, from the harmonic vibrations at Γ and the Born charges", "program": "dft", "known_error": "In our tests of r²SCAN on 200 measured infrared and Raman lines of 41 crystals, half of the frequencies were within 1.6% and nine in ten within 7%, soft ones worst, but no intensity was compared with a measurement."}, "notes": ["By symmetry, the optical modes are 10A2, seen in Raman spectra alone; and 12A1 + 10B1 + 13B2, seen in both Raman and infrared spectra.", "Only a few kinds of bond are examined in naming a mode's motion, so it may also stretch others.", "The lines are at their harmonic, transverse frequencies. Stability away from Γ wasn't calculated. Intensities are areas, averaged over directions and for a mole of the formula as it's written. A relative one has the largest as 100, and is null where symmetry forbids the line. Brackets give the direction of the field that is absorbed. Only the main shares of the kinetic energy are given.", "r²SCAN can greatly overstate the polar distortion of a salt of Pb or Bi, and the frequencies and the static permittivity may then be well off.", "The values leave out spin–orbit coupling.", "The remaining notes are on the crystal's structure and ground state.", "r²SCAN puts Cu's and Ag's filled d levels too high, so such a compound's gap is typically 0.6 to 1.1 eV too narrow, and can close.", "With spin–orbit coupling a gap in r²SCAN is usually too narrow, so it needn't be nearer the real one than the gap without."], "caution": "Some of these results are doubtful; see the notes after them.", "structure": {"cell": {"a": 10.184, "b": 10.399, "c": 6.887}, "sites": [["Ag", "8c", 0.099, 0.117, 0], ["Pb", "4a", 0, 0, 0.484], ["Ge", "4b", 0.25, 0.2986, 0.4461], ["S", "4b", 0.25, 0.1172, 0.6148], ["S", "4b", 0.25, 0.4599, 0.6574], ["S", "8c", 0.0692, 0.3025, 0.2628]], "relaxed_in": "r²SCAN", "starting_structure": "a calculated one from the Materials Project"}, "values": {"infrared_active_lines": 35, "strongest_line_cm-1": 375, "its_intensity_km_per_mol": 310, "total_intensity_km_per_mol": 2802, "highest_polar_longitudinal_frequency_cm-1": 401, "lines": [{"frequency_cm-1": 7, "symmetry": "A2", "relative_intensity": null, "raman_active": true, "kinetic_energy": "Ag 79%"}, {"frequency_cm-1": 29, "symmetry": "B1 (∥ a)", "relative_intensity": 0, "raman_active": true, "kinetic_energy": "Ag 62%, Pb 36%"}, {"frequency_cm-1": 36, "symmetry": "B1 (∥ a)", "relative_intensity": 21, "raman_active": true, "kinetic_energy": "Ag 44%, Pb 35%"}, {"frequency_cm-1": 40, "symmetry": "B1 (∥ a)", "relative_intensity": 23, "raman_active": true, "kinetic_energy": "Pb 84%"}, {"frequency_cm-1": 41, "symmetry": "A2", "relative_intensity": null, "raman_active": true, "kinetic_energy": "Ag 90%"}, {"frequency_cm-1": 42, "symmetry": "A1 (∥ c)", "relative_intensity": 1, "raman_active": true, "kinetic_energy": "Ag 81%"}, {"frequency_cm-1": 44, "symmetry": "B2 (∥ b)", "relative_intensity": 1, "raman_active": true, "kinetic_energy": "Ag 76%, Pb 22%"}, {"frequency_cm-1": 47, "symmetry": "A2", "relative_intensity": null, "raman_active": true, "kinetic_energy": "Pb 74%, Ag 21%"}, {"frequency_cm-1": 47, "symmetry": "B2 (∥ b)", "relative_intensity": 0, "raman_active": true, "kinetic_energy": "Pb 54%, Ag 34%"}, {"frequency_cm-1": 48, "symmetry": "A1 (∥ c)", "relative_intensity": 3, "raman_active": true, "kinetic_energy": "Ag 69%, Pb 20%"}, {"frequency_cm-1": 59, "symmetry": "B1 (∥ a)", "relative_intensity": 1, "raman_active": true, "kinetic_energy": "Ag 90%"}, {"frequency_cm-1": 66, "symmetry": "B2 (∥ b)", "relative_intensity": 0, "raman_active": true, "kinetic_energy": "Ag 51%, Pb 39%"}, {"frequency_cm-1": 67, "symmetry": "A1 (∥ c)", "relative_intensity": 37, "raman_active": true, "kinetic_energy": "Pb 32%, Ag 31%, S 24%"}, {"frequency_cm-1": 70, "symmetry": "A2", "relative_intensity": null, "raman_active": true, "kinetic_energy": "Ag 74%, S 20%"}, {"frequency_cm-1": 77, "symmetry": "B2 (∥ b)", "relative_intensity": 18, "raman_active": true, "kinetic_energy": "Ag 37%, Pb 33%, S 20%"}, {"frequency_cm-1": 92, "symmetry": "A1 (∥ c)", "relative_intensity": 18, "raman_active": true, "kinetic_energy": "Ge 32%, Ag 31%, S 28%"}, {"frequency_cm-1": 99, "symmetry": "B2 (∥ b)", "relative_intensity": 2, "raman_active": true, "kinetic_energy": "Ge 36%, S 35%, Ag 20%", "motion": "shifts GeS₄ groups"}, {"frequency_cm-1": 102, "symmetry": "B2 (∥ b)", "relative_intensity": 36, "raman_active": true, "kinetic_energy": "S 43%, Ge 29%, Ag 22%"}, {"frequency_cm-1": 104, "symmetry": "A1 (∥ c)", "relative_intensity": 0, "raman_active": true, "kinetic_energy": "S 36%, Ge 33%, Ag 30%"}, {"frequency_cm-1": 111, "symmetry": "B1 (∥ a)", "relative_intensity": 62, "raman_active": true, "kinetic_energy": "S 45%, Ag 37%, Ge 16%"}, {"frequency_cm-1": 119, "symmetry": "A2", "relative_intensity": null, "raman_active": true, "kinetic_energy": "S 52%, Ge 43%", "motion": "shifts GeS₄ groups"}, {"frequency_cm-1": 151, "symmetry": "B1 (∥ a)", "relative_intensity": 20, "raman_active": true, "kinetic_energy": "S 84%", "motion": "turns GeS₄ groups"}, {"frequency_cm-1": 163, "symmetry": "B2 (∥ b)", "relative_intensity": 5, "raman_active": true, "kinetic_energy": "S 86%", "motion": "turns GeS₄ groups"}, {"frequency_cm-1": 169, "symmetry": "A2", "relative_intensity": null, "raman_active": true, "kinetic_energy": "S 78%, Ge 16%", "motion": "turns GeS₄ groups"}, {"frequency_cm-1": 175, "symmetry": "A1 (∥ c)", "relative_intensity": 22, "raman_active": true, "kinetic_energy": "S 86%", "motion": "turns GeS₄ groups"}, {"frequency_cm-1": 192, "symmetry": "B1 (∥ a)", "relative_intensity": 2, "raman_active": true, "kinetic_energy": "S 93%", "motion": "turns GeS₄ groups"}, {"frequency_cm-1": 198, "symmetry": "B2 (∥ b)", "relative_intensity": 94, "raman_active": true, "kinetic_energy": "S 72%, Ge 26%", "motion": "bends GeS₄ groups"}, {"frequency_cm-1": 201, "symmetry": "A1 (∥ c)", "relative_intensity": 15, "raman_active": true, "kinetic_energy": "S 90%", "motion": "bends GeS₄ groups"}, {"frequency_cm-1": 211, "symmetry": "B1 (∥ a)", "relative_intensity": 70, "raman_active": true, "kinetic_energy": "S 80%, Ge 19%", "motion": "bends GeS₄ groups"}, {"frequency_cm-1": 217, "symmetry": "A2", "relative_intensity": null, "raman_active": true, "kinetic_energy": "S 76%, Ag 23%", "motion": "stretches Ag–S"}, {"frequency_cm-1": 223, "symmetry": "A2", "relative_intensity": null, "raman_active": true, "kinetic_energy": "S 94%", "motion": "bends GeS₄ groups"}, {"frequency_cm-1": 232, "symmetry": "A1 (∥ c)", "relative_intensity": 0, "raman_active": true, "kinetic_energy": "S 89%", "motion": "bends GeS₄ groups"}, {"frequency_cm-1": 240, "symmetry": "B2 (∥ b)", "relative_intensity": 0, "raman_active": true, "kinetic_energy": "S 87%", "motion": "bends GeS₄ groups"}, {"frequency_cm-1": 246, "symmetry": "A2", "relative_intensity": null, "raman_active": true, "kinetic_energy": "S 95%", "motion": "bends GeS₄ groups"}, {"frequency_cm-1": 253, "symmetry": "B1 (∥ a)", "relative_intensity": 40, "raman_active": true, "kinetic_energy": "S 81%", "motion": "stretches Ag–S"}, {"frequency_cm-1": 259, "symmetry": "A1 (∥ c)", "relative_intensity": 52, "raman_active": true, "kinetic_energy": "S 70%, Ag 18%", "motion": "stretches Ag–S"}, {"frequency_cm-1": 266, "symmetry": "B2 (∥ b)", "relative_intensity": 14, "raman_active": true, "kinetic_energy": "S 85%, Ag 15%", "motion": "bends GeS₄ groups"}, {"frequency_cm-1": 352, "symmetry": "A1 (∥ c)", "relative_intensity": 19, "raman_active": true, "kinetic_energy": "S 98%", "motion": "stretches Ge–S symmetrically"}, {"frequency_cm-1": 354, "symmetry": "B2 (∥ b)", "relative_intensity": 0, "raman_active": true, "kinetic_energy": "S 99%", "motion": "stretches Ge–S symmetrically"}, {"frequency_cm-1": 370, "symmetry": "A1 (∥ c)", "relative_intensity": 30, "raman_active": true, "kinetic_energy": "S 70%, Ge 30%", "motion": "stretches Ge–S antisymmetrically"}, {"frequency_cm-1": 372, "symmetry": "B2 (∥ b)", "relative_intensity": 99, "raman_active": true, "kinetic_energy": "S 70%, Ge 30%", "motion": "stretches Ge–S antisymmetrically"}, {"frequency_cm-1": 375, "symmetry": "B1 (∥ a)", "relative_intensity": 100, "raman_active": true, "kinetic_energy": "S 72%, Ge 28%", "motion": "stretches Ge–S antisymmetrically"}, {"frequency_cm-1": 384, "symmetry": "B2 (∥ b)", "relative_intensity": 23, "raman_active": true, "kinetic_energy": "S 69%, Ge 31%", "motion": "stretches Ge–S antisymmetrically"}, {"frequency_cm-1": 385, "symmetry": "A1 (∥ c)", "relative_intensity": 71, "raman_active": true, "kinetic_energy": "S 71%, Ge 29%", "motion": "stretches Ge–S antisymmetrically"}, {"frequency_cm-1": 385, "symmetry": "A2", "relative_intensity": null, "raman_active": true, "kinetic_energy": "S 68%, Ge 32%", "motion": "stretches Ge–S antisymmetrically"}]}, "ground_state": {"method": "r²SCAN", "program": "dft", "energy_above_hull_meV_per_atom": 0, "magnetic_order": "none"}, "notes_on_the_results": {"notes": ["The second strongest line, at 372 cm⁻¹, is 99% as strong as the strongest, so a small error could make them change places.", "The Born charges, as means over directions and each element's atoms, are 1.04 for Ag, 3.94 for Pb, 3.06 for Ge and −2.27 for S. A line's dipole needn't follow from the mean Born charges, since their principal values run from 0.59 to 1.41 for Ag, from 3.28 to 4.94 for Pb and from −3.60 to −1.34 for S.", "The lowest vibration at Γ, at 7 cm⁻¹, is too near zero to tell whether the crystal would distort."]}, "run_times": {"this_property": ["r²SCAN DFPT Γ-point phonons, permittivity and Born charges with their ground state (16 atoms, 48 k-points, further k-points of its own for the field's response): 12 min on 4 vCPUs (Intel Xeon Platinum 8488C).", "r²SCAN DFPT Γ-point phonons with their ground state (16 atoms, 180 k-points): 8 s on one H100 GPU.", "Together these used 48 vCPU-minutes and 8 s of an H100."]}}